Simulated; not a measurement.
{"formula": "Zn18Al11", "space_group": "Cm", "property": "orbital make-up of the electronic states", "method": {"name": "r²SCAN, with Löwdin's projections of the states", "program": "our DFT code", "known_error": "In our tests on 61 crystals, our DFT code and VASP agreed within 0.05 eV on a centre and 1 point on a share nine times in ten, but another choice of orbitals often changes a share by 10 to 60% of itself, and typically moves a centre by 0.1 eV, or by 0.3 for an early metal's d and 0.7 for a metal's p."}, "notes": ["Our DFT code projects the states on free atoms' orbitals, made orthogonal by Löwdin's method, and our own script averages over energy, so counts and shares are approximate.", "A shell's centre is the mean energy of the middle 80% of its filled states, over all its element's atoms, and its marks are the means around their 10% and 90% points. Its count includes its share of the bonds, so a formally empty shell has one too.", "In our tests against measurement (in arXiv:1505.05245 and arXiv:2007.11150), r²SCAN put the d states of Zn and Cd 1.6 to 3.2 eV too high.", "Energies are from the Fermi level, and states are counted down to −17 eV. A shell may have gaps between its marks, so its centre is a mean and needn't be a level. Weight in a distant band can pull a mark far out, and the centre too.", "Densities of states are of both spins, and are converged to about 5%, except beside narrow peaks and in dips. Those at the Fermi level are averaged over about 0.1 eV, so beside a steep edge they take in its tail."], "caution": "Some of these results are doubtful; see the notes after them.", "values": {"filled_shells": {"Zn 3d": {"electrons_per_atom": 10.0, "centre_eV": -7.81, "lower_mark_eV": -8.3, "upper_mark_eV": -7.4}, "Al 3p": {"electrons_per_atom": 3.0, "centre_eV": -4.14, "lower_mark_eV": -8.5, "upper_mark_eV": -0.9}}, "states_at_the_fermi_level_per_eV_per_atom": 0.29, "mean_states_per_eV_per_atom_in_ranges_from_the_fermi_level": {"−1.5 to 0 eV": 0.31, "−0.3 to 0 eV": 0.3, "0 to 0.3 eV": 0.28, "0 to 1.5 eV": 0.32}, "shares_at_the_fermi_level_percent": {"Al 3p": 37, "Zn 3d": 2, "the rest": 60}, "states_at_the_fermi_level_per_eV_per_atom_of_its_element": {"Zn 3d": 0.01, "Al 3p": 0.29}}, "structure": {"cell": {"a": 9.784, "b": 13.57, "c": 8.385, "beta": 124.51}, "sites": [["Zn", "2a", 0, 0, 0], ["Zn", "2a", 0.0751, 0, 0.3634], ["Zn", "2a", 0.3155, 0, 0.03], ["Zn", "2a", 0.3736, 0, 0.6752], ["Zn", "2a", 0.5957, 0, 0.5789], ["Zn", "2a", 0.6155, 0, 0.111], ["Zn", "4b", 0.0238, 0.2917, 0.6118], ["Zn", "4b", 0.068, 0.3621, 0.3027], ["Zn", "4b", 0.2146, 0.2118, 0.005], ["Zn", "4b", 0.3538, 0.3507, 0.7311], ["Zn", "4b", 0.3616, 0.3532, 0.3088], ["Zn", "4b", 0.4313, 0.1578, 0.8974], ["Al", "2a", 0.8153, 0, 0.4937], ["Al", "4b", 0.0069, 0.1877, 0.119], ["Al", "4b", 0.1038, 0.0981, 0.6977], ["Al", "4b", 0.2082, 0.1948, 0.5069], ["Al", "4b", 0.2077, 0.4032, 0.9193], ["Al", "4b", 0.3044, 0.0983, 0.3079]], "relaxed_in": "r²SCAN", "starting_structure": "a guess, made by putting other elements into another crystal's structure, and relaxing or resizing it with learned potentials"}, "ground_state": {"method": "r²SCAN", "program": "our DFT code", "energy_above_hull_meV_per_atom": 103, "magnetic_order": "none"}, "notes_on_the_results": {"notes": ["Within 1.5 eV of the Fermi level the density of states, per eV and atom and averaged over about 0.1 eV, is highest (0.37) at the upper end of that range. Within 1.5 eV of the Fermi level it is lowest (0.28) at +0.25 eV.", "The rest of the states lies in shells that aren't named, such as most elements' outer s, or in no orbital, as between the atoms. At the Fermi level it is so large that the named shells are a poor description. Most metals' empty p shells aren't projected on, so their neighbours' counts and shares take in part of that weight.", "The remaining notes are on the crystal's structure and ground state.", "The crystal's relaxation moved far from the starting structure."]}, "run_times": {"this_property": ["Our DFT code, r²SCAN single point with density of states (29 atoms, 5×5×5 k-mesh, 10×10×10 k-mesh for the density of states): 6.2 min on 16 vCPUs (Intel Xeon)."]}}